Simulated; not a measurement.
{"formula": "RbC2N2I3", "space_group": "Pmmn", "property": "spin–orbit splittings at the band edges", "method": {"name": "r²SCAN with spin–orbit coupling", "program": "dft", "known_error": "In our tests on 11 semiconductors with no atom heavier than tellurium, r²SCAN's split-off energies were typically 5% under the measured ones (in Carrier and Wei, arXiv:cond-mat/0403409), while its gaps are usually too narrow, and its spin splittings have had only one test against measurement (Sakano et al., arXiv:1205.3005)."}, "notes": ["The bands, and so the gap, were made self-consistent with spin–orbit coupling, with no atom moved.", "The crystal has an inversion, which with time reversal keeps every level twofold, so no band's spins are split.", "Coordinates of k are in the reciprocal axes of the conventional cell.", "The remaining notes are on the crystal's structure and ground state.", "The gap in r²SCAN+rVV10 is typically 20 to 30% too narrow, by our tests.", "With spin–orbit coupling a gap in r²SCAN+rVV10 is usually too narrow, so it needn't be nearer the real one than the gap without."], "values": {"r²SCAN_gap_without_the_coupling_eV": 3.33, "r²SCAN_gap_with_the_coupling_eV": 3.19, "valence_top_at": "near k = (0.17, 0, 0)", "conduction_bottom_at": "zone-boundary point k = (0, 0, 0.5)", "valence_spin_splitting_meV": 0, "valence_spin_splitting_coefficient_α_eV_Å": 0, "conduction_spin_splitting_meV": 0, "conduction_spin_splitting_coefficient_α_eV_Å": 0}, "structure": {"origin_choice": 2, "cell": {"a": 6.667, "b": 16.043, "c": 4.323}, "sites": [["Rb", "2a", 0.25, 0.25, 0.1505], ["C", "4e", 0.25, 0.0483, 0.7152], ["N", "4e", 0.25, 0.1163, 0.6229], ["I", "2b", 0.25, 0.75, 0.2322], ["I", "4e", 0.25, 0.57, 0.8946]], "relaxed_in": "r²SCAN+rVV10", "starting_structure": "a calculated one from the Materials Project"}, "ground_state": {"method": "r²SCAN+rVV10", "program": "dft", "energy_above_hull_meV_per_atom": 452, "magnetic_order": "none"}, "notes_on_the_results": {"notes": ["Without the coupling, the valence edge at Γ has three levels within 294 meV. With it, the second pair of levels there lies 5.7 meV lower than the first, and the third 340 meV lower. The closest fit to one threefold level has a split-off energy of under 1 meV. That doesn't count as a value, since the fit misses one of the levels by 43 meV.", "Without the coupling, the conduction edge isn't a threefold level that lies clear of the other bands, so it gets no split-off energy."]}, "run_times": {"this_property": ["r²SCAN single point, 2 runs (16 atoms): 8 s (24 k-points) and 12 s (84 k-points) on 4 vCPUs (AMD EPYC).", "r²SCAN single point with band energies (16 atoms, 24 k-points, bands at 45 k-points): 12 s on 16 vCPUs (AMD EPYC).", "r²SCAN single point with band energies, 2 runs (16 atoms, 24 k-points): 8 s (bands at 7 k-points) and 23 s (bands at 21 k-points) on 4 vCPUs (AMD EPYC).", "r²SCAN+SOC single point with band energies (16 atoms, 24 k-points, with a search for the band edges over many further k-points): 14 s on 16 vCPUs (AMD EPYC).", "Together these used 10 vCPU-minutes."]}}